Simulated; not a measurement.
{"formula": "BaGa(BO3)F2", "space_group": "P6_3/m", "property": "point defect", "of": {"defect": "N on O's site"}, "method": {"name": "HSE06 supercell at one k-point, with the atoms held where r²SCAN left them after a search in PBEsol, and corrected for its size", "program": "VASP 6.6.1, with our DFT code for the band gap and the permittivities, and pydefect 0.10.1 for the correction", "known_error": "Only two deep acceptors' levels were checked, which were 0.06 and 0.13 eV deeper than measured."}, "notes": ["Charges from +3 to −1 were calculated, in a supercell of 64 atoms whose images lie 9.6 Å apart. There, at one mean-value k-point, away from Γ, VASP relaxed 13 defect structures with PBEsol, and then, with r²SCAN, the best at each charge that the defect held. A relaxation stops, often at its first step in the second functional, once it is predicted to gain under 4 meV more in the first or 8 meV in the second, and that gain is counted. One that runs out of steps may have up to 50 meV left. The size correction (after Kumagai and Oba) uses a static permittivity of 9.4 to 10.1 by axis.", "Only the nearest neighbours are listed, so longer bonds may be left out.", "The remaining notes are on the crystal's structure and ground state.", "The gap in r²SCAN is typically 20 to 30% too narrow, by our tests."], "caution": "Some of these results are doubtful; see the notes after them.", "values": {"host_band_gap_eV": 7.21, "stable_charges": [3, 2, 1, 0, -1], "transition_levels": [{"charges": "+3/+2", "above_valence_band_eV": 0.38, "below_conduction_band_eV": 6.84}, {"charges": "+2/+1", "above_valence_band_eV": 1.25, "below_conduction_band_eV": 5.96}, {"charges": "+1/0", "above_valence_band_eV": 1.36, "below_conduction_band_eV": 5.85}, {"charges": "0/-1", "above_valence_band_eV": 3.15, "below_conduction_band_eV": 4.06}]}, "structure": {"cell": {"a": 4.894, "c": 9.579}, "sites": [["Ba", "2b", 0, 0, 0], ["Ga", "2c", "1/3", "2/3", 0.25], ["B", "2d", "2/3", "1/3", 0.25], ["O", "6h", 0.3753, 0.0652, 0.25], ["F", "4f", "1/3", "2/3", 0.0457]], "relaxed_in": "r²SCAN", "starting_structure": "a measured one from the Crystallography Open Database"}, "ground_state": {"method": "r²SCAN", "program": "our DFT code", "energy_above_hull_meV_per_atom": 0, "magnetic_order": "none"}, "notes_on_the_results": {"notes": ["VASP then ran HSE06 on five of the defect's structures and on the perfect cell, with the atoms held. Those are the states that were stable in r²SCAN or might become so, and the hybrid hasn't tested any other charge. The valence-band top is the perfect cell's highest level, moved by r²SCAN's step from its k-point to the true top, and the gap of 7.2 eV is HSE06's by our DFT code.", "As the Fermi level rises through the gap, the defect's charge goes from +3 to +2, then +1, then 0, then −1. (+3/+2) lies 0.38 eV above the valence-band top and 6.84 eV below the conduction-band bottom. (+2/+1) lies 1.25 eV above the valence-band top and 5.96 eV below the conduction-band bottom. (+1/0) lies 1.36 eV above the valence-band top and 5.85 eV below the conduction-band bottom. (0/−1) lies 3.15 eV above the valence-band top and 4.06 eV below the conduction-band bottom.", "Counting from the valence-band top, the study from r²SCAN's energies, in the same gap, has (+3/+2) at 0.19 eV; (+2/0) at 1.21 eV; (0/−1) at 3.19 eV.", "At a charge of −1, it has 1 B at 1.39 Å and 1 Ga at 1.83 Å, where O had 1 B at 1.37 Å and 1 Ga at 1.86 Å. At a charge of 0, with one unpaired electron and 78% of the atoms' spin on one N, it has 1 B at 1.44 Å and 1 Ga at 1.88 Å, where O had 1 B at 1.37 Å and 1 Ga at 1.86 Å, and lies 0.3 Å off the site. At a charge of +1, it has 1 B at 1.51 Å, 1 F at 1.59 Å and 1 Ga at 1.92 Å, where O had 1 B at 1.37 Å and 1 Ga at 1.86 Å, and lies 0.6 Å off the site, and one F atom has moved 0.8 Å towards the defect's site. At a charge of +2, with one unpaired electron and 91% of the atoms' spin on one N and one O, it has 1 B at 1.44 Å, 1 O at 1.45 Å and 1 Ga at 2.04 Å, where O had 1 B at 1.37 Å and 1 Ga at 1.86 Å, and lies 0.5 Å off the site. At a charge of +3, it has 1 O at 1.46 Å, 1 B at 1.49 Å and 1 F at 1.51 Å, where O had 1 B at 1.37 Å and 1 Ga at 1.86 Å (of which 1 Ga is now 2.20 Å away), and lies 0.8 Å off the site, and one F atom has moved 1.1 Å towards the defect's site.", "At a charge of +3, HSE06 leaves a force of 1.1 eV/Å, net of any in the perfect cell, on an atom, so that state might gain up to some tenths of an eV by relaxing.", "The charge +1 is stable by only 0.06 eV, which is within this method's error, so it may not be stable at all. In the study in r²SCAN, the last hole at a charge of +3 and +1 is bound hardly more deeply, if at all, than one that traps itself in the perfect crystal, which gains 1.03 eV with its self-interaction avoided. So it may belong or pass to the host, and those charges may not be stable. HSE06 often makes so wide a gap too narrow, by a few tenths of an eV or, in the widest, by over 2 eV, so levels may lie further from one edge or both than is given, and one just inside the true gap may be missed."]}, "run_times": {"this_property": ["Our DFT code, r²SCAN single point (16 atoms, 75 k-points): 12 s on 4 vCPUs (AMD EPYC).", "Our DFT code, HSE06 single point with band energies (16 atoms, 32 k-points, bands at 1 k-point): 29 s on 16 vCPUs (AMD EPYC).", "Our DFT code, r²SCAN single point with band energies (16 atoms, 108 k-points, bands at 4 k-points): 19 s on 4 vCPUs (Intel Xeon).", "Our DFT code, r²SCAN DFPT Γ-point phonons, permittivity and Born charges with their ground state (16 atoms, 75 k-points, further k-points of its own for the field's response): 20 s on 16 vCPUs (AMD EPYC).", "pydefect, finite-size charge corrections, 18 runs: 2 to 4 s each on 4 vCPUs, summing to 47 s.", "Its runs, timed or not, include those on the perfect crystal, and the semilocal search for the defect's structures."]}}